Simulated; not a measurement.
{"formula": "Cs2SnCl6", "space_group": "Fm-3m", "property": "large polarons", "method": {"name": "r²SCAN+rVV10, by Fröhlich's model and Feynman's solution of it, from the band masses, the Born charges and the vibrations at Γ, with the response to a field in r²SCAN", "program": "dft", "known_error": "In our tests on six simple semiconductors and halides, the electrons' coupling lay within 20% of the value that follows from measurements in five (listed by Devreese, arXiv:cond-mat/0004497) and was half of it in CuCl (whose measured phonon we took from memory), and holes, edges of d or f bands and compounds of Pb, Bi or Po weren't tested."}, "notes": ["Spin–orbit coupling is left out. Where an edge is made of the levels of Sn, other than s levels, it can change that carrier's mass severalfold, and the other values change with the mass.", "Masses are in electron masses, at the polar phonons' energy from each band edge, and α is the Fröhlich coupling. The model leaves out short-range forces, which can trap a carrier whatever its α.", "The remaining notes are on the crystal's structure and ground state.", "The gap of a halide in r²SCAN+rVV10 is typically 25 to 35% too narrow, by our tests."], "caution": "Some of these results are doubtful; see the notes after them.", "values": {"electron_frohlich_coupling": 2.98, "electron_polaron_binding_meV": 63, "electron_polaron_mass_m_e": 1.0, "hole_frohlich_coupling": 6.24, "hole_polaron_binding_meV": null, "hole_polaron_mass_m_e": null, "mean_longitudinal_polar_phonon_meV": 20}, "structure": {"cell": {"a": 10.284}, "sites": [["Cs", "8c", 0.25, 0.25, 0.25], ["Sn", "4a", 0, 0, 0], ["Cl", "24e", 0.2384, 0, 0]], "relaxed_in": "r²SCAN+rVV10", "starting_structure": "a measured one from the Crystallography Open Database"}, "ground_state": {"method": "r²SCAN+rVV10", "program": "dft", "energy_above_hull_meV_per_atom": 0, "magnetic_order": "none"}, "notes_on_the_results": {"notes": ["ε∞ is 2.86 and ε₀ is 5.02, and 1/ε∞ − 1/ε₀, as a mean over directions, is 0.150. The longitudinal polar modes that screen most lie between 10 and 40 meV. One mean stands for them only roughly.", "Electrons, at Γ: the conductivity mass is 0.54, and α uses ⟨√m⟩² = 0.54. Summed over the polar modes, α is 2.98, and with a mean phonon of 20 meV the length √(ħ/2mω) is 18.7 Å. The polaron is bound by 63.0 meV, and its mass is 1.0.", "Holes, at Γ: the conductivity mass is 2.1, and α uses ⟨√m⟩² = 2.4, over 3 bands. Summed over the polar modes, α is 6.24, and with a mean phonon of 20 meV the length √(ħ/2mω) is 8.9 Å. The polaron is bound by 143 meV, and its mass is 24. The bands' mixing, which is left out, would make the polaron heavier. By direction and band, the masses run from about 1.1 to 22 or more, so one mass stands for them only roughly. The polaron's binding and mass count as no value, since so strongly coupled a carrier may well trap itself and hop, which a large polaron's model doesn't describe."]}, "run_times": {"this_property": ["r²SCAN+rVV10 finite-difference Γ-point phonons with their ground state (9 atoms, 4×4×4 k-mesh): 17 s on 16 vCPUs (AMD EPYC).", "r²SCAN DFPT permittivity and Born charges with their ground state (9 atoms, 4×4×4 k-mesh, further k-points of its own for the field's response): 20 s on 4 vCPUs (AMD EPYC).", "r²SCAN+rVV10 single point with band energies (9 atoms, 4×4×4 k-mesh, bands at 49 k-points): 10 s on 4 vCPUs (AMD EPYC).", "Together these used 6.5 vCPU-minutes."]}}